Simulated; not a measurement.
{"material": "amorphous SiO₂/largely crystalline HfO₂ with an oxide layer of 75% V and 25% Sc", "family": "dipole layers between amorphous silica and largely crystalline hafnia", "design": {"dopant": "V", "codopant": "Sc", "share": 25}, "added_cations_1e14_per_cm2": {"Sc": 1.81, "V": 5.44}, "method": "Learned potentials made this structure. NEP89 quenched the two films, and PET-MAD relaxed them, and then, with every mass set to 25 u, melted the middle of the stack at 5000 K, held it at 3200 K for 4.5 ps, cooled it to 1400 K in 9 ps and then to 100 K, and relaxed it. r²SCAN at 500 eV (PAW, Γ point, dipole correction) then relaxed it for up to 12 steps, towards 0.12 eV/Å. Atoms tagged 0 stayed where the potentials put them, and those tagged 2 moved as one body. The undoped stacks' and crystalline oxides' values were calculated beforehand in the DFT code, with the same PAW files. A threshold shift is the vacuum step of a blank, which is the same stack with a layer of HfO₂, less this stack's.", "check_against_measurements": "This method missed its check: for six elements, differences between mean shifts were 0.32 V off, where 0.25 was allowed and predicting no change gives 0.44. That supports a large change's direction, and not its size. The other quantities are unchecked. Measured with Sc alone, in other stacks: −0.05 V for a whole film of its oxide, with fixed charge taken out (Adachi et al., ECS Transactions 11(4), 157, 2007). No measured shift was compared for V.", "limits": "There is no silicon channel, gate metal or fixed charge, and the layer was put at the interface by hand. The potentials have no explicit long-range electrostatics. PET-MAD's energies favour large dipoles more than r²SCAN's do, so it probably exaggerates differences between layers. The slab's free faces can set its gap. The melt's height is fixed by an assumed volume for each oxide, which the added thickness mostly repeats.", "note": "This is one small glass. Its step scatters from glass to glass by 0.6 to 1.2 V, depending on the layer, so only the mean of many is a prediction. A state's shares are as the DFT code divides it among the atoms, and another division would give other shares.", "zero_of_the_shifts": "The blank only adds HfO₂ to HfO₂, which should shift nothing, yet its vacuum step lies 0.26 ± 0.05 V from that of the stack with no layer, for an unknown cause. So the zero of these shifts is unsure by about that much, and those from the blank were mostly more negative than the measured ones. This layer's mean shift is negative from the blank and positive from the stack with no layer, so the calculation doesn't show which way it moves a threshold.", "threshold_shift_of_all_cells_V": {"mean": -0.127, "standard_error": 0.072, "cells": 121, "mean_from_the_stack_with_no_layer": 0.141}, "r2SCAN": {"vacuum_step_hafnia_less_silica_eV": -1.047, "slab_gap_eV": 1.974, "highest_filled_state_shares": {"O": 0.95, "Si": 0.0, "Hf": 0.05, "Sc": 0.0, "V": 0.0}, "lowest_empty_state_shares": {"O": 0.29, "Si": 0.0, "Hf": 0.03, "Sc": 0.0, "V": 0.67}, "threshold_shift_V": 0.071, "largest_force_left_eV_per_angstrom": 0.112, "dopants": {"Sc": {"effective_coordination_number": 3.96, "oxygen_bond_angstrom": 1.986, "share_of_its_oxygens_on_Si": 0.56, "share_of_its_oxygens_on_Hf": 0.11}, "V": {"effective_coordination_number": 3.79, "oxygen_bond_angstrom": 1.703, "share_of_its_oxygens_on_Si": 0.33, "share_of_its_oxygens_on_Hf": 0.46}}, "Si_O_Si_bridges": 41, "oxygens_on_one_Si": 14, "O_O_bonds": 0}, "structure_from_the_learned_potentials": {"cell_angstrom": [10.5, 10.5, 30.0], "elements": "O O O O O O Si O Si Si Si O O O O O Si Si Si O O O O O O Si Si Si O O O Si O O O O Si O O O O Si O O O O Si Si O O Si Si O O Si O O O O O Si Si Si Si O O O Si O O O Si O O Hf O O Hf O Hf O O O Hf O Hf O O O O Hf O Hf Hf Hf Hf O O O O O O Hf O O O Hf O Hf O O O O Hf O O Hf Hf O O O Hf O O Hf O Hf O O O Hf Hf O O O Hf Hf O O O O Hf O O Sc V O O O V O O Sc O O O O O V O V O O V O O O V O O", "tags": "10111001101101000101001001100010000101111001000010001111001111100101010121112212222122111221211121121122211112112222121221122112211122122111222111111111111111111111111111", "positions_angstrom": [[7.838, 2.411, 10.124], [5.072, 6.774, 6.585], [5.72, 5.969, 9.983], [7.487, 4.606, 11.596], [10.437, 8.275, 11.915], [7.881, 7.636, 6.248], [1.552, 8.604, 6.591], [3.61, 7.13, 10.615], [4.122, 5.789, 9.858], [4.148, 9.952, 6.423], [7.092, 9.891, 11.166], [1.813, 6.508, 12.467], [2.979, 3.093, 6.492], [4.838, 2.639, 11.968], [3.766, 5.393, 8.315], [9.77, 1.144, 8.68], [4.413, 2.364, 6.724], [3.03, 7.534, 12.077], [8.202, 1.289, 9.084], [3.438, 4.554, 10.67], [1.189, 4.68, 8.074], [5.832, 3.13, 6.416], [2.419, 9.009, 11.909], [2.469, 7.542, 7.455], [9.342, 5.638, 5.527], [0.436, 6.766, 11.662], [4.475, 0.975, 11.855], [9.357, 4.074, 5.974], [6.7, 7.83, 8.44], [0.802, 9.751, 7.454], [0.913, 6.593, 10.095], [0.252, 5.694, 8.935], [4.373, 0.968, 5.876], [9.897, 6.681, 7.935], [2.63, 5.498, 5.992], [8.172, 6.787, 10.354], [3.447, 0.871, 8.877], [8.101, 9.863, 12.434], [0.713, 9.864, 10.026], [6.046, 0.569, 11.637], [9.791, 5.744, 12.127], [7.42, 2.819, 6.696], [1.883, 1.278, 8.694], [1.341, 2.319, 15.123], [0.444, 3.66, 5.886], [4.423, 2.023, 8.312], [1.805, 4.212, 6.617], [0.62, 0.262, 8.693], [8.036, 8.011, 14.218], [3.784, 10.035, 8.016], [9.432, 7.019, 6.395], [6.34, 7.835, 6.862], [1.231, 10.065, 15.325], [9.666, 4.762, 9.758], [6.706, 7.261, 9.934], [0.46, 4.756, 17.095], [8.34, 2.939, 5.288], [7.462, 1.465, 7.629], [6.309, 8.494, 10.936], [3.727, 0.672, 10.459], [3.754, 6.115, 14.456], [8.718, 5.366, 10.941], [8.501, 6.874, 15.26], [3.541, 6.37, 7.04], [8.438, 3.956, 7.372], [7.778, 10.351, 9.783], [2.795, 9.296, 5.718], [7.885, 9.62, 14.021], [5.598, 9.187, 6.298], [0.581, 0.307, 12.525], [0.24, 7.899, 5.851], [0.884, 9.565, 11.597], [7.813, 3.092, 22.694], [3.56, 1.294, 20.861], [10.237, 4.665, 19.138], [4.06, 6.428, 19.146], [7.813, 10.093, 22.695], [3.975, 1.338, 23.191], [5.399, 2.038, 17.036], [1.309, 6.587, 24.286], [7.857, 1.34, 24.651], [10.341, 6.589, 22.893], [10.34, 3.089, 22.895], [7.657, 3.014, 20.591], [2.604, 4.838, 24.663], [1.31, 3.087, 24.287], [8.803, 10.129, 19.342], [1.427, 8.2, 20.271], [6.935, 10.306, 17.495], [7.856, 4.839, 24.65], [6.564, 3.086, 24.281], [3.887, 4.895, 21.078], [9.227, 4.838, 23.179], [4.352, 1.567, 18.973], [6.831, 1.079, 16.06], [2.782, 9.948, 20.574], [0.163, 1.337, 24.707], [8.254, 2.606, 16.06], [8.923, 10.409, 15.048], [5.417, 1.336, 24.712], [8.212, 2.718, 13.409], [9.329, 6.601, 19.012], [1.31, 10.086, 24.287], [0.163, 4.839, 24.709], [2.563, 6.591, 22.705], [8.73, 3.157, 18.941], [10.067, 1.354, 19.292], [4.971, 5.763, 15.409], [1.608, 2.764, 16.97], [10.339, 10.087, 22.896], [9.116, 8.165, 21.034], [0.942, 10.482, 19.72], [5.088, 10.087, 22.9], [6.564, 6.586, 24.28], [2.604, 1.341, 24.664], [5.416, 8.336, 24.712], [2.592, 6.63, 20.626], [9.227, 1.338, 23.179], [9.111, 1.685, 21.046], [2.562, 3.092, 22.704], [7.814, 6.591, 22.694], [8.003, 6.581, 20.569], [4.62, 10.075, 19.265], [2.604, 8.34, 24.661], [3.976, 8.337, 23.19], [1.196, 5.379, 20.166], [10.209, 8.571, 19.308], [5.417, 4.837, 24.712], [7.856, 8.339, 24.649], [9.012, 4.806, 20.965], [5.011, 4.092, 16.606], [6.747, 10.035, 19.372], [0.162, 8.336, 24.709], [5.088, 3.087, 22.9], [2.367, 6.381, 15.286], [6.564, 10.086, 24.281], [9.227, 8.337, 23.179], [6.777, 7.852, 19.342], [6.517, 4.978, 20.432], [3.806, 8.316, 21.139], [5.088, 6.586, 22.898], [3.975, 4.837, 23.191], [2.562, 10.093, 22.705], [6.432, 1.525, 19.897], [1.861, 0.997, 13.807], [10.337, 10.302, 16.17], [10.087, 9.081, 17.281], [7.757, 7.256, 16.655], [10.385, 1.218, 17.196], [3.412, 3.724, 12.188], [2.793, 1.437, 17.852], [0.805, 2.933, 18.975], [6.994, 2.786, 11.772], [6.521, 10.35, 14.532], [3.577, 4.717, 13.566], [3.74, 0.606, 13.189], [3.124, 4.007, 16.601], [4.572, 3.651, 18.821], [7.792, 3.594, 14.761], [2.141, 2.76, 12.343], [6.344, 7.169, 17.674], [10.116, 6.911, 15.481], [8.145, 5.337, 14.863], [1.002, 6.291, 16.38], [6.053, 5.432, 17.822], [5.173, 8.008, 17.057], [6.106, 3.323, 14.892], [4.89, 5.063, 19.715], [1.258, 7.22, 17.669], [4.032, 7.291, 13.344]]}, "structure_after_r2SCAN": {"cell_angstrom": [10.5, 10.5, 30.0], "elements": "O O O O O O Si O Si Si Si O O O O O Si Si Si O O O O O O Si Si Si O O O Si O O O O Si O O O O Si O O O O Si Si O O Si Si O O Si O O O O O Si Si Si Si O O O Si O O O Si O O Hf O O Hf O Hf O O O Hf O Hf O O O O Hf O Hf Hf Hf Hf O O O O O O Hf O O O Hf O Hf O O O O Hf O O Hf Hf O O O Hf O O Hf O Hf O O O Hf Hf O O O Hf Hf O O O O Hf O O Sc V O O O V O O Sc O O O O O V O V O O V O O O V O O", "tags": "10111001101101000101001001100010000101111001000010001111001111100101010121112212222122111221211121121122211112112222121221122112211122122111222111111111111111111111111111", "positions_angstrom": [[7.846, 2.423, 10.116], [5.072, 6.774, 6.585], [5.77, 5.949, 9.974], [7.565, 4.622, 11.672], [10.562, 8.277, 11.932], [7.881, 7.636, 6.248], [1.552, 8.604, 6.591], [3.663, 7.161, 10.549], [4.171, 5.802, 9.838], [4.148, 9.952, 6.423], [7.191, 9.858, 11.188], [1.934, 6.504, 12.441], [2.979, 3.093, 6.492], [4.955, 2.629, 11.888], [3.766, 5.393, 8.315], [9.77, 1.144, 8.68], [4.413, 2.364, 6.724], [3.145, 7.536, 12.047], [8.202, 1.289, 9.084], [3.492, 4.572, 10.662], [1.189, 4.68, 8.074], [5.832, 3.13, 6.416], [2.53, 9.016, 11.914], [2.469, 7.542, 7.455], [9.342, 5.638, 5.527], [0.543, 6.769, 11.656], [4.6, 0.965, 11.818], [9.357, 4.074, 5.974], [6.7, 7.83, 8.44], [0.802, 9.751, 7.454], [0.956, 6.585, 10.075], [0.252, 5.694, 8.935], [4.373, 0.968, 5.876], [9.897, 6.681, 7.935], [2.63, 5.498, 5.992], [8.21, 6.79, 10.363], [3.447, 0.871, 8.877], [8.251, 9.785, 12.412], [0.762, 9.871, 10.03], [6.172, 0.546, 11.682], [9.882, 5.764, 12.121], [7.42, 2.819, 6.696], [1.883, 1.278, 8.694], [1.703, 2.308, 15.135], [0.444, 3.66, 5.886], [4.423, 2.023, 8.312], [1.805, 4.212, 6.617], [0.62, 0.262, 8.693], [8.369, 7.926, 14.211], [3.784, 10.035, 8.016], [9.432, 7.019, 6.395], [6.34, 7.835, 6.862], [1.512, 10.003, 15.288], [9.68, 4.764, 9.768], [6.742, 7.256, 9.936], [0.961, 4.777, 17.102], [8.34, 2.939, 5.288], [7.462, 1.465, 7.629], [6.365, 8.488, 10.946], [3.811, 0.665, 10.444], [4.111, 6.09, 14.372], [8.772, 5.385, 10.972], [8.915, 6.808, 15.241], [3.541, 6.37, 7.04], [8.438, 3.956, 7.372], [7.819, 10.347, 9.788], [2.795, 9.296, 5.718], [8.157, 9.526, 14.014], [5.598, 9.187, 6.298], [0.71, 0.32, 12.528], [0.24, 7.899, 5.851], [0.99, 9.574, 11.598], [8.359, 3.117, 22.696], [4.086, 1.314, 20.84], [10.779, 4.678, 19.162], [4.579, 6.456, 19.119], [8.358, 10.118, 22.697], [4.52, 1.363, 23.193], [5.898, 2.071, 17.016], [1.855, 6.612, 24.288], [8.403, 1.365, 24.653], [10.887, 6.614, 22.894], [10.886, 3.114, 22.896], [8.182, 3.032, 20.596], [3.15, 4.863, 24.664], [1.855, 3.112, 24.289], [9.314, 10.144, 19.35], [1.981, 8.205, 20.225], [7.446, 10.309, 17.508], [8.402, 4.865, 24.652], [7.11, 3.112, 24.283], [4.472, 4.934, 21.067], [9.772, 4.864, 23.181], [4.86, 1.585, 18.951], [7.252, 1.014, 16.036], [3.31, 9.966, 20.57], [0.709, 1.363, 24.709], [8.678, 2.519, 15.946], [9.219, 10.329, 15.026], [5.963, 1.362, 24.714], [8.602, 2.69, 13.273], [9.856, 6.608, 19.03], [1.856, 10.112, 24.289], [0.708, 4.864, 24.71], [3.109, 6.616, 22.707], [9.252, 3.176, 18.952], [10.571, 1.354, 19.304], [5.378, 5.722, 15.252], [2.089, 2.743, 16.968], [10.885, 10.112, 22.898], [9.656, 8.186, 21.031], [1.447, 10.484, 19.729], [5.633, 10.113, 22.901], [7.109, 6.612, 24.282], [3.15, 1.366, 24.666], [5.962, 8.362, 24.714], [3.141, 6.654, 20.63], [9.773, 1.363, 23.181], [9.638, 1.705, 21.05], [3.108, 3.117, 22.706], [8.36, 6.617, 22.696], [8.536, 6.597, 20.572], [5.155, 10.099, 19.249], [3.15, 8.365, 24.663], [4.522, 8.362, 23.192], [1.761, 5.378, 20.166], [10.732, 8.585, 19.319], [5.962, 4.863, 24.714], [8.402, 8.364, 24.651], [9.55, 4.828, 20.973], [5.47, 4.098, 16.513], [7.268, 10.051, 19.394], [0.708, 8.362, 24.711], [5.633, 3.113, 22.901], [2.787, 6.384, 15.282], [7.11, 10.112, 24.283], [9.773, 8.363, 23.181], [7.284, 7.856, 19.34], [7.059, 4.986, 20.352], [4.346, 8.342, 21.138], [5.634, 6.612, 22.9], [4.52, 4.862, 23.193], [3.108, 10.119, 22.707], [6.957, 1.55, 19.883], [2.045, 0.969, 13.802], [10.648, 10.258, 16.172], [10.444, 9.027, 17.272], [8.246, 7.163, 16.678], [10.812, 1.162, 17.191], [3.542, 3.713, 12.154], [3.297, 1.423, 17.829], [1.313, 2.927, 18.95], [7.134, 2.782, 11.824], [6.808, 10.252, 14.563], [3.813, 4.69, 13.521], [3.906, 0.607, 13.175], [3.595, 3.964, 16.534], [5.016, 3.677, 18.786], [8.216, 3.529, 14.66], [2.265, 2.765, 12.335], [6.82, 7.165, 17.678], [10.531, 6.876, 15.424], [8.557, 5.268, 14.848], [1.424, 6.31, 16.359], [6.487, 5.428, 17.75], [5.698, 8.016, 16.984], [6.523, 3.276, 14.766], [5.416, 5.078, 19.66], [1.696, 7.272, 17.621], [4.234, 7.266, 13.233]]}, "run_times": ["melt and quench of 2 cells with the learned potential PET-MAD, 64 runs (170 atoms): 3,135 to 6,532 s each on 4 vCPUs (AMD EPYC).", "r²SCAN relaxation, 127 runs (170 atoms): 95 to 1,466 s each on 16 vCPUs (AMD EPYC, Intel Xeon).", "HSE06 single point, 4 runs (170 atoms): 606 to 835 s each on 16 vCPUs (AMD EPYC)."]}